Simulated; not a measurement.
{"formula": "La7Pd2Zn", "space_group": "P4/mbm", "property": "electric field gradients and quadrupole couplings", "method": {"name": "r²SCAN", "program": "our DFT code", "known_error": "In our tests on 74 crystals, 83 quadrupole couplings of various elements lay typically 10% from the measured ones, and within 25% four times in five, though small ones can be far off."}, "notes": ["The gradients are for atoms at rest. Vzz is the tensor's principal value of largest size. A coupling is the size of eQVzz/h, for the isotope's tabulated quadrupole moment Q (Stone, IAEA, INDC(NDS)-0833, 2021). A site's number counts its element's sites in the structure's order.", "The gradient at Pd is what is left of large parts that cancel. In our repeats of gradients over 0.3 × 10²¹ V/m² that passed our other checks, our DFT code's and VASP's sizes differed by over a quarter at 3 of 36 sites of Pd and 12 of 55 of Pt."], "caution": "Some of these results are doubtful; see the notes after them.", "structure": {"cell": {"a": 12.536, "c": 3.92}, "sites": [["La", "2c", 0, 0.5, 0.5], ["La", "4g", 0.1813, 0.6813, 0], ["La", "8j", 0.0557, 0.198, 0.5], ["Pd", "4g", 0.3696, 0.8696, 0], ["Zn", "2a", 0, 0, 0]], "relaxed_in": "r²SCAN", "starting_structure": "a guess, made by putting other elements into another crystal's structure, and relaxing or resizing it with learned potentials"}, "values": {"sites": {"La1": {"Vzz_1e21_V_per_m2": 13.1, "asymmetry": 0.37, "Vzz_axis": "at right angles to c", "isotope": "139La", "quadrupole_coupling_size_MHz": 65.1, "highest_NQR_line_MHz": 13.7}, "La2": {"Vzz_1e21_V_per_m2": 1.76, "asymmetry": 0.73, "Vzz_axis": "at right angles to c", "isotope": "139La", "quadrupole_coupling_size_MHz": 8.76, "highest_NQR_line_MHz": 1.77}, "La3": {"Vzz_1e21_V_per_m2": 12.2, "asymmetry": 0.22, "Vzz_axis": "at right angles to c", "isotope": "139La", "quadrupole_coupling_size_MHz": 60.9, "highest_NQR_line_MHz": 13.0}, "Pd": {"Vzz_1e21_V_per_m2": 8.83, "asymmetry": 0.04, "isotope": "105Pd", "quadrupole_coupling_size_MHz": 141, "highest_NQR_line_MHz": 42.2}, "Zn": {"Vzz_1e21_V_per_m2": 0.25, "asymmetry": 0.0, "isotope": "67Zn", "quadrupole_coupling_size_MHz": 0.75, "highest_NQR_line_MHz": 0.225}}}, "ground_state": {"method": "r²SCAN", "program": "our DFT code", "energy_above_hull_meV_per_atom": 0, "magnetic_order": "none"}, "notes_on_the_results": {"notes": ["At Pd and Zn, a coarser mesh of k-points may change the gradient by up to a quarter, or by 0.04 × 10²¹ V/m² where it is small."]}, "run_times": {"this_property": ["Our DFT code, r²SCAN single point with electric field gradients, 2 runs (20 atoms): 25 s (144 k-points) and 42 s (324 k-points) on 16 vCPUs (AMD EPYC)."]}}